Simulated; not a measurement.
{"material": "amorphous SiO₂/largely crystalline HfO₂ with an oxide layer of W", "family": "dipole layers between amorphous silica and largely crystalline hafnia", "design": {"dopant": "W", "codopant": null, "share": 50}, "added_cations_1e14_per_cm2": {"W": 7.26}, "method": "Learned potentials made this structure. NEP89 quenched the two films, and PET-MAD relaxed them, and then, with every mass set to 25 u, melted the middle of the stack at 5000 K, held it at 3200 K for 4.5 ps, cooled it to 1400 K in 9 ps and then to 100 K, and relaxed it. r²SCAN at 500 eV (PAW, Γ point, dipole correction) then relaxed it for up to 12 steps, towards 0.12 eV/Å. Atoms tagged 0 stayed where the potentials put them, and those tagged 2 moved as one body. The undoped stacks' and crystalline oxides' values were calculated beforehand in the DFT code, with the same PAW files. A threshold shift is the vacuum step of a blank, which is the same stack with a layer of HfO₂, less this stack's.", "check_against_measurements": "This method missed its check: for six elements, differences between mean shifts were 0.32 V off, where 0.25 was allowed and predicting no change gives 0.44. That supports a large change's direction, and not its size. The other quantities are unchecked. No measured shift was compared for W.", "limits": "There is no silicon channel, gate metal or fixed charge, and the layer was put at the interface by hand. The potentials have no explicit long-range electrostatics. PET-MAD's energies favour large dipoles more than r²SCAN's do, so it probably exaggerates differences between layers. The slab's free faces can set its gap. The melt's height is fixed by an assumed volume for each oxide, which the added thickness mostly repeats.", "note": "This is one small glass. Its step scatters from glass to glass by 0.6 to 1.2 V, depending on the layer, so only the mean of many is a prediction. A state's shares are as the DFT code divides it among the atoms, and another division would give other shares.", "zero_of_the_shifts": "The blank only adds HfO₂ to HfO₂, which should shift nothing, yet its vacuum step lies 0.26 ± 0.05 V from that of the stack with no layer, for an unknown cause. So the zero of these shifts is unsure by about that much, and those from the blank were mostly more negative than the measured ones. This layer's mean shift is negative from the blank and positive from the stack with no layer, so the calculation doesn't show which way it moves a threshold.", "threshold_shift_of_all_cells_V": {"mean": -0.239, "standard_error": 0.08, "cells": 127, "mean_from_the_stack_with_no_layer": 0.022}, "r2SCAN": {"vacuum_step_hafnia_less_silica_eV": -0.772, "slab_gap_eV": 2.686, "highest_filled_state_shares": {"O": 0.94, "Si": 0.0, "Hf": 0.06, "W": 0.0}, "lowest_empty_state_shares": {"O": 0.37, "Si": 0.03, "Hf": 0.0, "W": 0.59}, "threshold_shift_V": -0.282, "largest_force_left_eV_per_angstrom": 0.152, "dopants": {"W": {"effective_coordination_number": 4.24, "oxygen_bond_angstrom": 1.817, "share_of_its_oxygens_on_Si": 0.25, "share_of_its_oxygens_on_Hf": 0.56}}, "Si_O_Si_bridges": 43, "oxygens_on_one_Si": 10, "O_O_bonds": 0}, "structure_from_the_learned_potentials": {"cell_angstrom": [10.5, 10.5, 31.0], "elements": "O Si O O O Si Si Si Si O O Si O O Si O O Si O O O Si O O O O O Si Si Si O O O O O Si O Si O Si O O O Si Si O O O Si Si O O Si O Si O O O O O O Si O O Si O O O O O O Si Hf O O Hf O Hf O Hf O O Hf O Hf O O O O O Hf Hf Hf O O Hf O O O Hf O Hf O Hf O O O O Hf Hf Hf Hf O Hf O O O Hf O O O O O Hf O Hf O O O O Hf O O O O Hf O O O O O Hf O O O O W O O O O O W O W O O O O O W O O O O O W O W W O W O O O O", "tags": "00010110100001111010110111100011010001011100000110011110100001100101011122221121112222111111222122112222111122111222211221212211111221112122221111111111111111111111111111111111", "positions_angstrom": [[9.705, 2.914, 5.365], [5.353, 4.503, 6.776], [2.316, 9.972, 5.89], [8.486, 3.56, 12.742], [0.91, 6.389, 7.705], [9.253, 3.202, 14.124], [6.535, 9.548, 10.967], [0.956, 6.766, 6.106], [1.018, 6.996, 11.685], [6.154, 0.969, 7.971], [7.594, 1.298, 5.803], [10.492, 2.656, 8.515], [0.578, 3.699, 7.42], [6.567, 8.695, 9.588], [6.997, 3.938, 12.328], [1.679, 7.246, 10.2], [2.025, 10.381, 10.503], [9.18, 1.547, 6.141], [5.536, 0.181, 10.4], [6.654, 5.392, 6.396], [3.618, 1.36, 11.998], [4.484, 8.096, 12.563], [1.204, 1.643, 8.893], [0.515, 5.408, 11.586], [5.716, 3.333, 13.145], [4.057, 3.972, 11.254], [0.21, 2.59, 13.753], [7.882, 5.614, 7.402], [3.874, 9.891, 6.426], [2.011, 6.292, 8.891], [6.681, 3.649, 10.744], [6.403, 6.172, 10.048], [5.508, 2.968, 6.259], [8.333, 1.956, 14.742], [10.183, 0.298, 5.792], [0.75, 9.684, 6.355], [4.953, 0.424, 5.723], [7.404, 7.34, 9.546], [9.308, 1.839, 7.74], [3.402, 2.501, 10.863], [10.042, 10.136, 10.096], [6.531, 5.496, 12.674], [0.666, 5.363, 5.283], [6.073, 1.426, 6.405], [3.725, 6.947, 6.588], [9.153, 5.271, 6.557], [5.13, 4.514, 8.397], [2.005, 4.803, 9.487], [0.968, 4.187, 10.595], [10.303, 4.247, 6.098], [4.221, 5.457, 6.131], [10.167, 3.52, 9.857], [0.916, 0.077, 9.346], [10.491, 8.258, 11.955], [6.355, 4.641, 9.503], [3.804, 10.355, 7.99], [1.834, 2.931, 11.153], [2.442, 7.147, 5.652], [4.506, 8.368, 6.351], [0.769, 9.697, 7.988], [0.193, 8.203, 5.889], [9.365, 8.981, 11.005], [8.045, 9.823, 11.517], [7.91, 7.113, 8.052], [4.909, 0.551, 8.94], [5.906, 8.724, 12.192], [7.689, 4.542, 8.623], [4.039, 1.922, 9.484], [3.37, 6.848, 8.185], [1.593, 0.406, 13.242], [8.76, 7.599, 10.376], [2.617, 0.078, 12.005], [0.869, 6.421, 25.278], [0.86, 2.419, 23.71], [0.869, 4.944, 23.895], [4.367, 1.167, 25.291], [10.127, 4.136, 18.201], [5.899, 10.164, 20.306], [2.618, 5.27, 25.711], [9.682, 4.44, 20.26], [0.656, 2.856, 19.927], [9.616, 8.685, 22.053], [6.116, 3.83, 24.184], [6.119, 0.019, 25.717], [0.865, 1.164, 25.29], [7.865, 10.198, 23.896], [3.943, 9.464, 20.913], [2.588, 3.554, 22.148], [4.748, 0.474, 18.89], [8.966, 1.84, 17.542], [7.75, 2.118, 21.55], [4.401, 2.785, 21.565], [7.867, 6.42, 25.281], [4.363, 7.668, 23.703], [0.867, 10.199, 23.889], [9.746, 10.076, 20.465], [2.616, 2.461, 25.665], [7.862, 2.42, 23.705], [3.678, 7.109, 16.383], [0.532, 2.077, 18.071], [6.119, 7.71, 25.658], [7.866, 1.169, 25.289], [4.368, 10.195, 23.902], [2.617, 3.828, 24.189], [9.804, 3.588, 22.087], [9.589, 1.122, 21.757], [2.48, 1.257, 17.996], [9.382, 6.222, 21.523], [6.116, 9.082, 24.186], [9.616, 9.085, 24.175], [4.487, 7.603, 21.522], [4.237, 0.851, 17.024], [8.137, 3.253, 20.06], [4.367, 6.415, 25.286], [2.61, 7.713, 25.656], [9.609, 2.464, 25.667], [7.862, 7.67, 23.696], [2.537, 10.41, 19.724], [7.801, 0.359, 20.192], [9.618, 5.275, 25.709], [4.366, 4.944, 23.895], [3.171, 8.731, 18.38], [9.617, 7.715, 25.646], [1.058, 2.04, 21.693], [4.363, 2.416, 23.706], [2.615, 9.081, 24.181], [9.616, 6.727, 17.197], [8.381, 8.365, 19.628], [0.614, 8.286, 20.046], [3.565, 6.177, 20.344], [7.749, 7.372, 21.617], [9.618, 0.02, 25.706], [6.117, 5.269, 25.709], [1.19, 0.009, 21.23], [6.262, 8.91, 21.981], [0.258, 4.894, 16.527], [2.612, 0.018, 25.71], [6.182, 3.597, 22.121], [7.866, 4.947, 23.893], [0.869, 7.669, 23.692], [6.114, 2.461, 25.66], [9.615, 3.832, 24.19], [5.775, 1.238, 21.493], [8.012, 5.766, 19.207], [0.391, 0.484, 15.821], [1.952, 7.054, 13.012], [2.587, 7.324, 14.812], [3.38, 9.19, 12.185], [2.422, 7.745, 21.984], [3.092, 1.391, 15.336], [6.785, 7.516, 17.198], [1.936, 8.838, 15.195], [4.675, 4.958, 12.687], [2.263, 4.918, 17.946], [8.212, 7.181, 18.199], [3.681, 5.044, 14.087], [4.399, 3.558, 19.581], [6.108, 6.387, 21.567], [5.504, 8.191, 19.356], [4.343, 7.775, 14.12], [3.71, 5.082, 18.959], [7.883, 10.074, 16.366], [4.954, 5.965, 18.06], [6.048, 1.752, 16.672], [1.044, 2.966, 16.179], [1.039, 5.733, 20.693], [7.787, 1.274, 16.364], [4.967, 9.5, 16.605], [0.699, 7.268, 21.496], [1.347, 1.469, 14.807], [2.993, 1.523, 20.792], [4.651, 8.046, 17.66], [4.323, 6.613, 11.856], [9.372, 4.396, 15.175], [0.294, 0.245, 18.866], [1.4, 6.118, 15.458]]}, "structure_after_r2SCAN": {"cell_angstrom": [10.5, 10.5, 31.0], "elements": "O Si O O O Si Si Si Si O O Si O O Si O O Si O O O Si O O O O O Si Si Si O O O O O Si O Si O Si O O O Si Si O O O Si Si O O Si O Si O O O O O O Si O O Si O O O O O O Si Hf O O Hf O Hf O Hf O O Hf O Hf O O O O O Hf Hf Hf O O Hf O O O Hf O Hf O Hf O O O O Hf Hf Hf Hf O Hf O O O Hf O O O O O Hf O Hf O O O O Hf O O O O Hf O O O O O Hf O O O O W O O O O O W O W O O O O O W O O O O O W O W W O W O O O O", "tags": "00010110100001111010110111100011010001011100000110011110100001100101011122221121112222111111222122112222111122111222211221212211111221112122221111111111111111111111111111111111", "positions_angstrom": [[9.705, 2.914, 5.365], [5.353, 4.503, 6.776], [2.316, 9.972, 5.89], [8.468, 3.355, 12.763], [0.91, 6.389, 7.705], [9.108, 2.821, 14.162], [6.47, 9.488, 11.026], [0.956, 6.766, 6.106], [0.964, 6.95, 11.684], [6.154, 0.969, 7.971], [7.594, 1.298, 5.803], [10.492, 2.656, 8.515], [0.578, 3.699, 7.42], [6.507, 8.625, 9.651], [7.012, 3.816, 12.319], [1.667, 7.217, 10.214], [2.003, 10.319, 10.46], [9.18, 1.547, 6.141], [5.523, 0.148, 10.402], [6.654, 5.392, 6.396], [3.51, 1.259, 12.008], [4.42, 7.998, 12.637], [1.204, 1.643, 8.893], [0.427, 5.383, 11.535], [5.704, 3.199, 13.09], [4.029, 3.879, 11.231], [-0.002, 2.071, 13.822], [7.882, 5.614, 7.402], [3.874, 9.891, 6.426], [2.011, 6.292, 8.891], [6.683, 3.59, 10.721], [6.42, 6.128, 10.067], [5.508, 2.968, 6.259], [8.001, 1.7, 14.695], [10.183, 0.298, 5.792], [0.75, 9.684, 6.355], [4.953, 0.424, 5.723], [7.397, 7.31, 9.556], [9.308, 1.839, 7.74], [3.334, 2.415, 10.878], [10.003, 10.142, 10.102], [6.56, 5.363, 12.692], [0.666, 5.363, 5.283], [6.073, 1.426, 6.405], [3.725, 6.947, 6.588], [9.153, 5.271, 6.557], [5.13, 4.514, 8.397], [1.993, 4.793, 9.479], [0.943, 4.175, 10.577], [10.303, 4.247, 6.098], [4.221, 5.457, 6.131], [10.141, 3.512, 9.841], [0.883, 0.072, 9.344], [10.47, 8.238, 11.945], [6.358, 4.609, 9.504], [3.804, 10.355, 7.99], [1.784, 2.911, 11.155], [2.442, 7.147, 5.652], [4.506, 8.368, 6.351], [0.769, 9.697, 7.988], [0.193, 8.203, 5.889], [9.34, 8.971, 11.013], [7.998, 9.764, 11.542], [7.91, 7.113, 8.052], [4.909, 0.551, 8.94], [5.83, 8.701, 12.278], [7.689, 4.542, 8.623], [4.014, 1.884, 9.499], [3.37, 6.848, 8.185], [1.526, 0.086, 13.21], [8.762, 7.592, 10.357], [2.568, -0.074, 11.977], [0.452, 5.412, 25.359], [0.444, 1.409, 23.79], [0.452, 3.935, 23.975], [3.95, 0.158, 25.371], [9.926, 3.349, 18.239], [5.544, 9.313, 20.359], [2.202, 4.261, 25.791], [9.292, 3.51, 20.28], [0.238, 1.922, 19.986], [9.241, 7.736, 22.119], [5.699, 2.821, 24.265], [5.702, -0.991, 25.797], [0.448, 0.154, 25.37], [7.448, 9.188, 23.976], [3.596, 8.536, 20.844], [2.185, 2.59, 22.231], [4.43, -0.266, 18.971], [8.67, 1.05, 17.433], [7.418, 1.214, 21.613], [4.018, 1.871, 21.637], [7.45, 5.41, 25.361], [3.946, 6.658, 23.783], [0.45, 9.19, 23.969], [9.402, 9.15, 20.492], [2.199, 1.451, 25.745], [7.445, 1.411, 23.785], [3.73, 6.349, 16.246], [0.192, 1.243, 18.08], [5.702, 6.701, 25.738], [7.449, 0.159, 25.369], [3.951, 9.186, 23.982], [2.2, 2.819, 24.269], [9.336, 2.626, 22.136], [9.229, 0.155, 21.822], [2.14, 0.425, 18.031], [8.97, 5.3, 21.491], [5.7, 8.072, 24.266], [9.199, 8.075, 24.255], [4.077, 6.76, 21.646], [3.98, 0.14, 17.1], [7.768, 2.326, 20.072], [3.95, 5.405, 25.366], [2.194, 6.704, 25.736], [9.192, 1.455, 25.747], [7.446, 6.66, 23.776], [2.189, 9.549, 19.71], [7.458, -0.562, 20.258], [9.201, 4.266, 25.789], [3.949, 3.934, 23.976], [2.956, 7.88, 18.311], [9.2, 6.706, 25.726], [0.673, 1.095, 21.746], [3.946, 1.407, 23.786], [2.198, 8.072, 24.261], [9.522, 6.012, 17.363], [8.078, 7.43, 19.708], [0.252, 7.313, 20.094], [3.142, 5.511, 20.324], [7.347, 6.445, 21.686], [9.201, -0.989, 25.787], [5.7, 4.259, 25.789], [0.839, -0.922, 21.237], [5.846, 7.991, 22.055], [0.191, 4.314, 16.686], [2.195, -0.991, 25.79], [5.791, 2.681, 22.194], [7.449, 3.938, 23.974], [0.452, 6.66, 23.772], [5.697, 1.452, 25.74], [9.198, 2.823, 24.27], [5.418, 0.342, 21.584], [7.707, 4.811, 19.078], [0.177, -0.14, 15.747], [1.84, 6.881, 13.044], [2.472, 6.815, 14.861], [3.331, 9.031, 12.082], [2.019, 6.978, 22.121], [2.899, 0.789, 15.431], [6.656, 6.721, 17.14], [1.806, 8.208, 15.551], [4.686, 4.829, 12.656], [2.02, 4.263, 17.939], [7.988, 6.312, 18.237], [3.644, 4.865, 14.022], [3.99, 2.817, 19.708], [5.682, 5.512, 21.514], [5.371, 7.464, 19.269], [4.142, 7.658, 14.163], [3.436, 4.368, 19.015], [7.521, 9.602, 15.81], [4.733, 5.186, 18.152], [5.737, 1.126, 16.699], [0.867, 2.314, 16.266], [0.722, 4.796, 20.913], [7.456, 0.755, 16.182], [4.808, 8.842, 16.688], [0.323, 6.364, 21.591], [1.16, 0.958, 14.877], [2.627, 0.612, 20.833], [4.496, 7.318, 17.633], [4.362, 6.512, 11.904], [9.322, 3.937, 15.275], [-0.065, -0.604, 18.895], [1.331, 5.52, 15.443]]}, "run_times": ["melt and quench of 2 cells with the learned potential PET-MAD, 64 runs (176 atoms): 2,266 to 5,828 s each on 4 vCPUs (AMD EPYC, Intel Xeon).", "r²SCAN relaxation, 126 runs (176 atoms): 113 to 816 s each on 16 vCPUs (AMD EPYC, Intel Xeon).", "HSE06 single point, 4 runs (176 atoms): 574 to 992 s each on 16 vCPUs (AMD EPYC, Intel Xeon).", "r²SCAN relaxation (176 atoms): 554 s on 16 vCPUs (AMD EPYC)."]}